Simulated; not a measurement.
{"material": "amorphous Al₀.₅Si₀.₅N₁.₁₇ on Si", "family": "amorphous insulators on silicon, germanium and other cubic channels", "design": {"channel": "Si", "host": "Al", "guest": "Si", "share": 0.5, "nitrogen": 1}, "what": "one periodic stack of amorphous Al₀.₅Si₀.₅N₁.₁₇ and Si(001), with two interfaces", "formula": "Al37N97Si125", "method": "A stack is periodic, with two abrupt interfaces on Si(001), and has no native oxide, interlayer, hydrogen or fixed charge. The insulator has just enough extra anions to take the electrons of the faces' cut bonds. The insulator was melted and quenched between the faces by the learned potential PET-MAD, with every mass set to 25 u, under restraints that keep the channel whole, its back bonds free of anions, the anions apart and the film unpolarised. Then r²SCAN relaxed it for up to about eight steps at one k-point, with the channel's inner planes held, and lined up the two sides by the potentials at their atoms. The insulator's edges are medians over 5 cells of the glass alone, which PET-MAD quenched and r²SCAN relaxed. They are from PBE0 with 1/ε∞ of exact exchange, in one snapshot of PET-MAD's zero-point and 300 K vibrations. The channel's edges are HSE06's at r²SCAN's lattice, with the valence edge raised as spin–orbit coupling raises r²SCAN's. The code is our DFT code, but for the channel's lattice and spin–orbit shift and the glass's ε∞, which are VASP's.", "check_against_measurements": {"summary": "This method failed its check, against internal photoemission from one group on 12 channels and photoemission from seven groups on silicon. Between channels, a change in the insulator's conduction edge over the channel's valence edge was 0.68 eV off (root mean square), where 0.5 was allowed and predicting no change gives 0.70. A change of insulator was 0.69 eV off for electrons, against 0.64, and 0.87 for holes, against 0.92. Without silica, both were about twice as far off as predicting no change. Against internal photoemission, the conduction edges of insulators other than silica lay 0.5 eV too low on silicon, on average, and 0.5 eV too high on germanium. Barriers for holes were 0.7 eV too high on average, and Al₂O₃'s and HfO₂'s on silicon 0.9 to 2.3 eV too high. Nine of the alloy channels weren't compared, SiGe among them. The channel's gap, which the barrier for electrons subtracts, is unchecked, as are the density, the permittivity and the bonds.", "properties": {}}, "caveats": ["The potential feels no long-range field, and it sets where the ions near the interface end up, and so the interface's dipole. Melting eight pairs again in r²SCAN moved their mean barriers by up to 0.7 eV, and the standard errors leave that out.", "A stack has a gap if r²SCAN gives it over 0.3 eV at its one k-point. The others are averaged in, and the mean is unsound if they are the majority.", "By our own rule, a cell is partly crystallised if its cations' strongest Bragg peak is over half a perfect crystal's. Glassy ones have 0.15 to 0.4 of it, and some lie between.", "The hybrid's gaps of these glasses can miss those of real films by about 2 eV either way. Silica's is 9.9 eV against a measured 8.9 (Afanas'ev and Stesmans, 2000)."], "against_photoemission": "This very pair wasn't compared. In the check's AlN on Si, the insulator's conduction edge over the channel's valence edge is 1.70 eV below one group's measured value, and the barrier for holes is 0.53 eV below what follows from that group's gap of the insulator. This design may miss by another amount.", "this_stack": {"electron_barrier_ev": 0.116, "hole_barrier_ev": 3.03, "r2scan_gap_at_one_k_point_ev": 1.045}, "mean_of_all_stacks": {"electron_barrier_ev": null, "hole_barrier_ev": null, "percent_with_a_gap": 30.0}, "partly_crystallised": false, "strongest_bragg_peak_of_the_cations": 0.173, "mean_atom_of_the_channel_faces": {"bonds_to_insulator_anions": 2.0, "bonds_to_insulator_cations": 0.375, "bonds_along_the_face": 0.0, "share_with_under_four_bonds": 0.0}, "largest_force_left_ev_angstrom": 0.149, "quench_ps": 13.8, "structure_from_learned_potential": {"lattice_angstrom": [[10.88, 0.0, 0.0], [0.0, 10.88, 0.0], [0.0, 0.0, 33.253]], "sites_fractional": [["Si", 0.0032, 0.011, 0.4027], ["Si", 0.2386, 0.1989, 0.42], ["Si", 0.0318, 0.5142, 0.4096], ["Si", 0.237, 0.7401, 0.3993], ["Si", 0.5792, 0.0369, 0.4138], ["Si", 0.7573, 0.271, 0.4044], ["Si", 0.4698, 0.5446, 0.4144], ["Si", 0.7097, 0.7292, 0.4181], ["Si", 0.1395, 0.3645, 0.3713], ["Si", 0.3978, 0.1244, 0.3765], ["Si", 0.1154, 0.8747, 0.3635], ["Si", 0.3701, 0.6292, 0.3596], ["Si", 0.6061, 0.3929, 0.3744], ["Si", 0.8779, 0.1407, 0.3628], ["Si", 0.6484, 0.8831, 0.3689], ["Si", 0.8667, 0.6203, 0.3767], ["Si", 0.011, 0.2584, 0.3258], ["Si", 0.2586, 0.0036, 0.3299], ["Si", 0.9881, 0.7425, 0.3283], ["Si", 0.2467, 0.4933, 0.3257], ["Si", 0.4984, 0.2566, 0.3306], ["Si", 0.7586, 0.0062, 0.3252], ["Si", 0.5091, 0.7602, 0.3273], ["Si", 0.7453, 0.5006, 0.331], ["Si", 0.125, 0.125, 0.2863], ["Si", 0.375, 0.375, 0.2863], ["Si", 0.125, 0.625, 0.2863], ["Si", 0.375, 0.875, 0.2863], ["Si", 0.625, 0.125, 0.2863], ["Si", 0.875, 0.375, 0.2863], ["Si", 0.625, 0.625, 0.2863], ["Si", 0.875, 0.875, 0.2863], ["Si", 0.0, 0.0, 0.2454], ["Si", 0.25, 0.25, 0.2454], ["Si", 0.0, 0.5, 0.2454], ["Si", 0.25, 0.75, 0.2454], ["Si", 0.5, 0.0, 0.2454], ["Si", 0.75, 0.25, 0.2454], ["Si", 0.5, 0.5, 0.2454], ["Si", 0.75, 0.75, 0.2454], ["Si", 0.125, 0.375, 0.2045], ["Si", 0.375, 0.125, 0.2045], ["Si", 0.125, 0.875, 0.2045], ["Si", 0.375, 0.625, 0.2045], ["Si", 0.625, 0.375, 0.2045], ["Si", 0.875, 0.125, 0.2045], ["Si", 0.625, 0.875, 0.2045], ["Si", 0.875, 0.625, 0.2045], ["Si", 0.0, 0.25, 0.1636], ["Si", 0.25, 0.0, 0.1636], ["Si", 0.0, 0.75, 0.1636], ["Si", 0.25, 0.5, 0.1636], ["Si", 0.5, 0.25, 0.1636], ["Si", 0.75, 0.0, 0.1636], ["Si", 0.5, 0.75, 0.1636], ["Si", 0.75, 0.5, 0.1636], ["Si", 0.125, 0.125, 0.1227], ["Si", 0.375, 0.375, 0.1227], ["Si", 0.125, 0.625, 0.1227], ["Si", 0.375, 0.875, 0.1227], ["Si", 0.625, 0.125, 0.1227], ["Si", 0.875, 0.375, 0.1227], ["Si", 0.625, 0.625, 0.1227], ["Si", 0.875, 0.875, 0.1227], ["Si", 0.0052, 0.9978, 0.0826], ["Si", 0.2548, 0.2476, 0.0798], ["Si", 0.0018, 0.4933, 0.0819], ["Si", 0.2531, 0.7503, 0.0826], ["Si", 0.5077, 0.9935, 0.0806], ["Si", 0.7523, 0.2456, 0.0794], ["Si", 0.4985, 0.4963, 0.0816], ["Si", 0.7504, 0.7491, 0.0816], ["Si", 0.1296, 0.3774, 0.0386], ["Si", 0.3793, 0.1118, 0.0402], ["Si", 0.1293, 0.872, 0.0416], ["Si", 0.3737, 0.6256, 0.0418], ["Si", 0.6164, 0.3659, 0.04], ["Si", 0.8897, 0.1211, 0.0397], ["Si", 0.6414, 0.8792, 0.0371], ["Si", 0.8667, 0.61, 0.0431], ["Si", 0.0296, 0.2303, 0.9975], ["Si", 0.2309, 0.0144, 0.9974], ["Si", 0.9978, 0.7373, 0.0082], ["Si", 0.2194, 0.5353, 0.9987], ["Si", 0.4958, 0.2372, 0.9964], ["Si", 0.8133, 0.9665, 0.9958], ["Si", 0.5229, 0.7304, 0.004], ["Si", 0.721, 0.5073, 0.9989], ["N", 0.0938, 0.6331, 0.983], ["Al", 0.4137, 0.9464, 0.7433], ["Si", 0.0757, 0.1966, 0.7386], ["N", 0.1304, 0.6758, 0.6513], ["N", 0.5571, 0.6809, 0.4226], ["Al", 0.534, 0.6279, 0.9373], ["Si", 0.2594, 0.7413, 0.6731], ["Si", 0.4583, 0.1274, 0.5767], ["Al", 0.1531, 0.865, 0.7572], ["Al", 0.7774, 0.824, 0.7106], ["Al", 0.7554, 0.4742, 0.8096], ["Al", 0.1184, 0.0937, 0.4771], ["N", 0.4447, 0.1073, 0.8247], ["Al", 0.905, 0.8759, 0.9293], ["Al", 0.9648, 0.1148, 0.9224], ["N", 0.5057, 0.2958, 0.761], ["N", 0.5452, 0.4665, 0.6079], ["N", 0.1438, 0.6285, 0.4215], ["N", 0.6989, 0.6739, 0.6895], ["Al", 0.9274, 0.9515, 0.8598], ["N", 0.9143, 0.0544, 0.658], ["Si", 0.707, 0.1584, 0.6105], ["Al", 0.3929, 0.4172, 0.5786], ["N", 0.0872, 0.3245, 0.8509], ["N", 0.7588, 0.019, 0.5001], ["Si", 0.6715, 0.0366, 0.7143], ["N", 0.9482, 0.8379, 0.7023], ["Al", 0.7708, 0.6049, 0.7393], ["N", 0.757, 0.0252, 0.5956], ["Si", 0.0349, 0.7474, 0.6136], ["Si", 0.4482, 0.7618, 0.8588], ["N", 0.7655, 0.435, 0.7532], ["N", 0.9765, 0.2794, 0.7066], ["N", 0.6164, 0.6135, 0.9847], ["N", 0.3493, 0.2469, 0.5717], ["N", 0.9641, 0.2675, 0.9503], ["N", 0.9054, 0.8389, 0.9822], ["Al", 0.5534, 0.7476, 0.6705], ["N", 0.4898, 0.7258, 0.496], ["N", 0.3635, 0.8806, 0.8801], ["Si", 0.242, 0.2887, 0.8518], ["N", 0.5783, 0.0018, 0.7562], ["N", 0.0165, 0.6139, 0.5844], ["N", 0.703, 0.2193, 0.8926], ["N", 0.8981, 0.9324, 0.8063], ["N", 0.5311, 0.7363, 0.6089], ["N", 0.2326, 0.6521, 0.5017], ["Si", 0.2202, 0.4198, 0.7698], ["Si", 0.8309, 0.1, 0.4631], ["Si", 0.515, 0.8641, 0.581], ["Al", 0.3648, 0.2358, 0.7247], ["N", 0.8999, 0.8479, 0.53], ["Al", 0.4933, 0.9899, 0.8592], ["Al", 0.595, 0.8369, 0.7769], ["Al", 0.2778, 0.2643, 0.6281], ["Si", 0.8553, 0.0726, 0.7832], ["N", 0.2501, 0.5052, 0.9471], ["N", 0.8552, 0.367, 0.4298], ["N", 0.4104, 0.9758, 0.588], ["Si", 0.0456, 0.1851, 0.8316], ["Si", 0.5573, 0.5988, 0.5777], ["N", 0.1973, 0.1357, 0.837], ["Al", 0.0425, 0.6956, 0.7099], ["N", 0.7449, 0.7723, 0.7616], ["Al", 0.6478, 0.3366, 0.7282], ["N", 0.0326, 0.7472, 0.774], ["N", 0.1512, 0.9452, 0.5028], ["Si", 0.5062, 0.5424, 0.8638], ["N", 0.7385, 0.1607, 0.8078], ["Si", 0.3038, 0.0554, 0.8129], ["N", 0.4705, 0.777, 0.7416], ["N", 0.742, 0.7644, 0.4705], ["Al", 0.6704, 0.824, 0.8776], ["N", 0.1093, 0.8705, 0.5925], ["Al", 0.5718, 0.1471, 0.7894], ["N", 0.8301, 0.8341, 0.8833], ["Al", 0.1409, 0.5453, 0.6137], ["N", 0.3087, 0.38, 0.8152], ["Si", 0.797, 0.23, 0.8519], ["Si", 0.8444, 0.8802, 0.4823], ["N", 0.7628, 0.4381, 0.9522], ["N", 0.4357, 0.5464, 0.5467], ["N", 0.5336, 0.9449, 0.4536], ["N", 0.2197, 0.7315, 0.7244], ["N", 0.3603, 0.0729, 0.7125], ["N", 0.1236, 0.092, 0.4218], ["Si", 0.9561, 0.9924, 0.7024], ["Al", 0.9408, 0.4293, 0.7293], ["N", 0.7881, 0.5331, 0.6237], ["N", 0.0421, 0.9617, 0.9059], ["N", 0.1371, 0.1315, 0.9776], ["N", 0.2696, 0.4401, 0.6181], ["Si", 0.4742, 0.7984, 0.449], ["Al", 0.8424, 0.6311, 0.5812], ["N", 0.8615, 0.6157, 0.7996], ["N", 0.992, 0.1646, 0.7835], ["N", 0.8485, 0.388, 0.8484], ["Al", 0.2107, 0.6408, 0.8606], ["N", 0.9151, 0.5819, 0.7015], ["N", 0.9271, 0.1339, 0.864], ["Si", 0.3873, 0.6069, 0.5028], ["N", 0.8725, 0.7629, 0.6261], ["Si", 0.9055, 0.4034, 0.9386], ["Si", 0.6862, 0.4222, 0.6328], ["Al", 0.4396, 0.908, 0.9331], ["Si", 0.3546, 0.3939, 0.9313], ["N", 0.3224, 0.8089, 0.4372], ["N", 0.075, 0.4846, 0.7625], ["N", 0.1041, 0.0385, 0.7192], ["Al", 0.1994, 0.8884, 0.9096], ["N", 0.3963, 0.6412, 0.6786], ["N", 0.5726, 0.6794, 0.8854], ["N", 0.2547, 0.207, 0.4732], ["N", 0.078, 0.5681, 0.8401], ["Al", 0.4312, 0.4742, 0.6582], ["N", 0.2986, 0.9942, 0.9486], ["Al", 0.2736, 0.1759, 0.9438], ["N", 0.3714, 0.2975, 0.9716], ["Al", 0.7762, 0.9478, 0.5498], ["Al", 0.0564, 0.886, 0.5422], ["N", 0.7007, 0.1437, 0.4332], ["N", 0.7799, 0.2835, 0.6269], ["Si", 0.3677, 0.6576, 0.733], ["N", 0.5995, 0.1956, 0.96], ["Al", 0.3609, 0.2069, 0.5139], ["N", 0.8247, 0.034, 0.734], ["Al", 0.2438, 0.9603, 0.6123], ["Si", 0.6419, 0.7353, 0.5128], ["N", 0.5546, 0.1787, 0.6166], ["N", 0.4566, 0.7653, 0.959], ["N", 0.9991, 0.4996, 0.913], ["N", 0.3683, 0.5178, 0.4574], ["Si", 0.9974, 0.4474, 0.8617], ["N", 0.6418, 0.1828, 0.6986], ["N", 0.283, 0.9358, 0.7834], ["Si", 0.5411, 0.2484, 0.665], ["Si", 0.8791, 0.7814, 0.7898], ["Al", 0.8918, 0.2158, 0.6649], ["N", 0.3729, 0.6275, 0.8496], ["N", 0.57, 0.475, 0.8218], ["Si", 0.6743, 0.0988, 0.9268], ["Si", 0.4486, 0.4187, 0.791], ["N", 0.2961, 0.2833, 0.8994], ["N", 0.9093, 0.9664, 0.4444], ["Si", 0.24, 0.0342, 0.6831], ["N", 0.4962, 0.4611, 0.9121], ["N", 0.9585, 0.1897, 0.4808], ["N", 0.2117, 0.278, 0.7457], ["N", 0.3922, 0.3013, 0.6715], ["Si", 0.2028, 0.5503, 0.4622], ["N", 0.6155, 0.877, 0.5408], ["N", 0.1614, 0.7197, 0.9055], ["N", 0.6898, 0.6329, 0.5493], ["N", 0.5846, 0.9764, 0.907], ["Al", 0.2266, 0.8131, 0.4823], ["Al", 0.638, 0.336, 0.9276], ["Si", 0.9664, 0.3326, 0.4609], ["N", 0.2744, 0.89, 0.6623], ["Si", 0.1206, 0.597, 0.9336], ["Si", 0.8227, 0.6341, 0.6602], ["N", 0.8128, 0.0322, 0.9459], ["N", 0.6035, 0.4017, 0.6769], ["N", 0.3564, 0.5146, 0.757], ["N", 0.5047, 0.1305, 0.5273], ["Al", 0.8136, 0.932, 0.6389], ["N", 0.217, 0.1125, 0.6385], ["Al", 0.5861, 0.0089, 0.5014], ["N", 0.6739, 0.9185, 0.678], ["N", 0.0708, 0.4495, 0.4603], ["N", 0.5589, 0.848, 0.8319], ["Si", 0.0213, 0.5985, 0.794]]}, "structure_after_r2scan": {"lattice_angstrom": [[10.88, 0.0, 0.0], [0.0, 10.88, 0.0], [0.0, 0.0, 33.253]], "sites_fractional": [["Si", 0.9978, 0.0148, 0.4022], ["Si", 0.2321, 0.2039, 0.4187], ["Si", 0.029, 0.519, 0.4086], ["Si", 0.2323, 0.7448, 0.3981], ["Si", 0.573, 0.0397, 0.4129], ["Si", 0.7496, 0.2747, 0.4039], ["Si", 0.4642, 0.5475, 0.4143], ["Si", 0.7043, 0.7314, 0.4176], ["Si", 0.135, 0.3669, 0.3715], ["Si", 0.3942, 0.1274, 0.3762], ["Si", 0.1094, 0.8781, 0.3632], ["Si", 0.3658, 0.6321, 0.3595], ["Si", 0.5999, 0.3955, 0.3741], ["Si", 0.8724, 0.1443, 0.3629], ["Si", 0.6445, 0.8853, 0.3689], ["Si", 0.8616, 0.6212, 0.3768], ["Si", 0.0092, 0.2573, 0.3257], ["Si", 0.2566, 0.0037, 0.3297], ["Si", 0.9863, 0.7419, 0.3281], ["Si", 0.2453, 0.4928, 0.3255], ["Si", 0.4972, 0.2562, 0.3299], ["Si", 0.7581, 0.0057, 0.325], ["Si", 0.5083, 0.7594, 0.3269], ["Si", 0.7436, 0.5001, 0.3307], ["Si", 0.125, 0.125, 0.2863], ["Si", 0.375, 0.375, 0.2863], ["Si", 0.125, 0.625, 0.2863], ["Si", 0.375, 0.875, 0.2863], ["Si", 0.625, 0.125, 0.2863], ["Si", 0.875, 0.375, 0.2863], ["Si", 0.625, 0.625, 0.2863], ["Si", 0.875, 0.875, 0.2863], ["Si", 0.0, 0.0, 0.2454], ["Si", 0.25, 0.25, 0.2454], ["Si", 0.0, 0.5, 0.2454], ["Si", 0.25, 0.75, 0.2454], ["Si", 0.5, 0.0, 0.2454], ["Si", 0.75, 0.25, 0.2454], ["Si", 0.5, 0.5, 0.2454], ["Si", 0.75, 0.75, 0.2454], ["Si", 0.125, 0.375, 0.2045], ["Si", 0.375, 0.125, 0.2045], ["Si", 0.125, 0.875, 0.2045], ["Si", 0.375, 0.625, 0.2045], ["Si", 0.625, 0.375, 0.2045], ["Si", 0.875, 0.125, 0.2045], ["Si", 0.625, 0.875, 0.2045], ["Si", 0.875, 0.625, 0.2045], ["Si", 0.0, 0.25, 0.1636], ["Si", 0.25, 0.0, 0.1636], ["Si", 0.0, 0.75, 0.1636], ["Si", 0.25, 0.5, 0.1636], ["Si", 0.5, 0.25, 0.1636], ["Si", 0.75, 0.0, 0.1636], ["Si", 0.5, 0.75, 0.1636], ["Si", 0.75, 0.5, 0.1636], ["Si", 0.125, 0.125, 0.1227], ["Si", 0.375, 0.375, 0.1227], ["Si", 0.125, 0.625, 0.1227], ["Si", 0.375, 0.875, 0.1227], ["Si", 0.625, 0.125, 0.1227], ["Si", 0.875, 0.375, 0.1227], ["Si", 0.625, 0.625, 0.1227], ["Si", 0.875, 0.875, 0.1227], ["Si", 0.0033, 0.9998, 0.0824], ["Si", 0.2522, 0.2496, 0.0801], ["Si", 0.9994, 0.4957, 0.0819], ["Si", 0.2513, 0.7514, 0.0827], ["Si", 0.5058, 0.995, 0.0808], ["Si", 0.7499, 0.2473, 0.0796], ["Si", 0.4967, 0.498, 0.0817], ["Si", 0.7483, 0.7503, 0.0815], ["Si", 0.1262, 0.3793, 0.0383], ["Si", 0.376, 0.1135, 0.0404], ["Si", 0.1263, 0.8727, 0.0416], ["Si", 0.3711, 0.6269, 0.0415], ["Si", 0.614, 0.3679, 0.0397], ["Si", 0.8854, 0.1227, 0.0394], ["Si", 0.6376, 0.8809, 0.0367], ["Si", 0.8632, 0.6112, 0.0427], ["Si", 0.0247, 0.232, 0.9977], ["Si", 0.2268, 0.0163, 0.998], ["Si", 0.9928, 0.7401, 0.0086], ["Si", 0.2155, 0.5376, 0.999], ["Si", 0.4905, 0.2401, 0.997], ["Si", 0.8088, 0.9679, 0.9959], ["Si", 0.5178, 0.7329, 0.0039], ["Si", 0.7163, 0.5104, 0.9987], ["N", 0.0892, 0.6349, 0.9834], ["Al", 0.4019, 0.951, 0.7439], ["Si", 0.0641, 0.2016, 0.7384], ["N", 0.1213, 0.6801, 0.6509], ["N", 0.5516, 0.6836, 0.423], ["Al", 0.5276, 0.6303, 0.9373], ["Si", 0.2493, 0.7465, 0.6731], ["Si", 0.4488, 0.1324, 0.5762], ["Al", 0.1412, 0.8694, 0.7577], ["Al", 0.7659, 0.8282, 0.7102], ["Al", 0.7447, 0.4773, 0.8093], ["Al", 0.1117, 0.0988, 0.4761], ["N", 0.4339, 0.1095, 0.8245], ["Al", 0.8972, 0.8785, 0.9288], ["Al", 0.955, 0.1177, 0.9225], ["N", 0.4942, 0.3, 0.7608], ["N", 0.5359, 0.4716, 0.6075], ["N", 0.1397, 0.6334, 0.4211], ["N", 0.6888, 0.6783, 0.689], ["Al", 0.9192, 0.9565, 0.8594], ["N", 0.9023, 0.0582, 0.6577], ["Si", 0.696, 0.1616, 0.6107], ["Al", 0.384, 0.4223, 0.5783], ["N", 0.0774, 0.3301, 0.85], ["N", 0.7526, 0.0239, 0.4997], ["Si", 0.6597, 0.0407, 0.7142], ["N", 0.9362, 0.8426, 0.7021], ["Al", 0.7604, 0.61, 0.7391], ["N", 0.7436, 0.0278, 0.5955], ["Si", 0.0251, 0.7521, 0.6132], ["Si", 0.4399, 0.7661, 0.8588], ["N", 0.7544, 0.4399, 0.7524], ["N", 0.9666, 0.285, 0.7059], ["N", 0.6114, 0.6164, 0.9841], ["N", 0.3403, 0.2522, 0.5717], ["N", 0.9599, 0.2686, 0.9501], ["N", 0.9011, 0.8416, 0.9814], ["Al", 0.545, 0.7527, 0.6685], ["N", 0.482, 0.7312, 0.4961], ["N", 0.3546, 0.8848, 0.8795], ["Si", 0.2315, 0.2927, 0.852], ["N", 0.5672, 0.0063, 0.756], ["N", 0.0063, 0.6183, 0.5845], ["N", 0.6942, 0.2219, 0.8924], ["N", 0.886, 0.9374, 0.8059], ["N", 0.5215, 0.7418, 0.6082], ["N", 0.2252, 0.6576, 0.5015], ["Si", 0.2089, 0.4235, 0.7698], ["Si", 0.8251, 0.1035, 0.4621], ["Si", 0.5067, 0.8692, 0.5797], ["Al", 0.3538, 0.2403, 0.7246], ["N", 0.8921, 0.8526, 0.5301], ["Al", 0.4847, 0.9938, 0.8596], ["Al", 0.5848, 0.842, 0.7774], ["Al", 0.2679, 0.2685, 0.6277], ["Si", 0.8441, 0.0777, 0.7831], ["N", 0.2443, 0.5087, 0.9467], ["N", 0.8452, 0.3698, 0.4303], ["N", 0.4009, 0.98, 0.5872], ["Si", 0.0344, 0.1909, 0.8314], ["Si", 0.5481, 0.6037, 0.577], ["N", 0.1858, 0.1405, 0.8366], ["Al", 0.0319, 0.7008, 0.7095], ["N", 0.7341, 0.7772, 0.7611], ["Al", 0.6364, 0.3406, 0.7279], ["N", 0.0216, 0.7524, 0.7741], ["N", 0.1455, 0.95, 0.5026], ["Si", 0.4967, 0.5463, 0.864], ["N", 0.7274, 0.1659, 0.8073], ["Si", 0.2925, 0.058, 0.8139], ["N", 0.4582, 0.7818, 0.7433], ["N", 0.7363, 0.7679, 0.4705], ["Al", 0.6615, 0.8291, 0.8783], ["N", 0.101, 0.8739, 0.5922], ["Al", 0.5608, 0.1511, 0.7895], ["N", 0.8221, 0.8381, 0.8822], ["Al", 0.133, 0.5505, 0.6128], ["N", 0.298, 0.3829, 0.8146], ["Si", 0.7874, 0.2345, 0.8519], ["Si", 0.8374, 0.8848, 0.482], ["N", 0.7569, 0.439, 0.9521], ["N", 0.4267, 0.551, 0.5464], ["N", 0.5281, 0.9486, 0.4534], ["N", 0.2083, 0.7365, 0.7242], ["N", 0.3496, 0.077, 0.7125], ["N", 0.1195, 0.0944, 0.421], ["Si", 0.9443, 0.9971, 0.7022], ["Al", 0.9298, 0.4344, 0.7291], ["N", 0.7778, 0.5377, 0.6235], ["N", 0.0333, 0.9664, 0.905], ["N", 0.134, 0.1343, 0.9786], ["N", 0.2622, 0.4462, 0.6184], ["Si", 0.4683, 0.8029, 0.4485], ["Al", 0.8325, 0.6354, 0.5805], ["N", 0.8502, 0.6196, 0.7984], ["N", 0.9805, 0.1701, 0.7831], ["N", 0.8395, 0.3918, 0.8473], ["Al", 0.2009, 0.6471, 0.8605], ["N", 0.905, 0.5869, 0.7013], ["N", 0.917, 0.1385, 0.8634], ["Si", 0.3798, 0.6118, 0.5021], ["N", 0.8626, 0.767, 0.626], ["Si", 0.9015, 0.406, 0.94], ["Si", 0.6754, 0.4268, 0.6325], ["Al", 0.4322, 0.9109, 0.9334], ["Si", 0.3479, 0.3972, 0.9312], ["N", 0.3167, 0.812, 0.4367], ["N", 0.0642, 0.4895, 0.7622], ["N", 0.0924, 0.0438, 0.7189], ["Al", 0.1907, 0.8926, 0.9103], ["N", 0.3871, 0.6474, 0.6786], ["N", 0.5634, 0.6831, 0.8849], ["N", 0.248, 0.212, 0.4724], ["N", 0.0675, 0.5734, 0.8398], ["Al", 0.4208, 0.4779, 0.6576], ["N", 0.2916, 0.9972, 0.9482], ["Al", 0.2674, 0.1796, 0.9445], ["N", 0.3679, 0.2998, 0.9707], ["Al", 0.7683, 0.9532, 0.5492], ["Al", 0.0496, 0.8885, 0.5413], ["N", 0.6945, 0.146, 0.4327], ["N", 0.769, 0.2876, 0.6266], ["Si", 0.3568, 0.6632, 0.7332], ["N", 0.5936, 0.1977, 0.96], ["Al", 0.3532, 0.2124, 0.5129], ["N", 0.8131, 0.0396, 0.7336], ["Al", 0.2351, 0.9648, 0.6118], ["Si", 0.635, 0.7401, 0.512], ["N", 0.5442, 0.1834, 0.6166], ["N", 0.4514, 0.7679, 0.9584], ["N", 0.9932, 0.5023, 0.913], ["N", 0.3619, 0.5222, 0.4576], ["Si", 0.9875, 0.4522, 0.8621], ["N", 0.6294, 0.1862, 0.6984], ["N", 0.2705, 0.9411, 0.7833], ["Si", 0.5296, 0.2524, 0.6647], ["Si", 0.8677, 0.7863, 0.7898], ["Al", 0.8831, 0.2203, 0.664], ["N", 0.3637, 0.632, 0.8491], ["N", 0.5599, 0.4802, 0.8211], ["Si", 0.6667, 0.1013, 0.927], ["Si", 0.4378, 0.4232, 0.7909], ["N", 0.2874, 0.287, 0.8991], ["N", 0.9043, 0.9692, 0.4442], ["Si", 0.2291, 0.0391, 0.6829], ["N", 0.49, 0.4636, 0.9114], ["N", 0.9528, 0.1929, 0.4799], ["N", 0.2001, 0.2825, 0.7452], ["N", 0.381, 0.3054, 0.6713], ["Si", 0.1967, 0.555, 0.4618], ["N", 0.6084, 0.8819, 0.5402], ["N", 0.1523, 0.7239, 0.9055], ["N", 0.6813, 0.6376, 0.5492], ["N", 0.5773, 0.979, 0.9067], ["Al", 0.2215, 0.8184, 0.4815], ["Al", 0.6325, 0.3385, 0.9283], ["Si", 0.9589, 0.3371, 0.4603], ["N", 0.2627, 0.8951, 0.6621], ["Si", 0.1144, 0.6002, 0.9341], ["Si", 0.813, 0.6384, 0.6599], ["N", 0.8054, 0.0339, 0.9453], ["N", 0.5922, 0.4053, 0.6766], ["N", 0.3447, 0.5191, 0.7568], ["N", 0.497, 0.1359, 0.5271], ["Al", 0.8022, 0.9352, 0.6384], ["N", 0.2074, 0.1167, 0.6383], ["Al", 0.5798, 0.0152, 0.5006], ["N", 0.6618, 0.9218, 0.6777], ["N", 0.0649, 0.4534, 0.4594], ["N", 0.5507, 0.8532, 0.8321], ["Si", 0.0102, 0.6029, 0.794]]}, "definitions": "The barrier for holes is the channel's valence edge less the insulator's, and that for electrons is the insulator's conduction edge less the channel's. By our own rule, the glass's valence edge passes over one filled level for every 20 anions, which in oxides usually puts it 0.2 to 0.7 eV under the highest, and with nitrogen can put it further. Its conduction edge passes over up to as many empty levels that are spread over fewer than ten atoms.", "notes_on_the_results": {"why_null": "Most of this design's stacks have no gap, so charge can cross their interfaces and pin the line-up. The mean barriers are left null, as are those of each stack with no gap."}, "run_times": ["r²SCAN and HSE06 on the channel's crystal in our DFT code (8 atoms): 26 s on 16 vCPUs (Intel Xeon).", "melt, quench and vibrations of the glass with PET-MAD, 6 runs (130 atoms): 1,259 to 3,785 s each on 4 vCPUs (AMD EPYC, Intel Xeon).", "r²SCAN relaxation of the glass in our DFT code, 5 runs (130 atoms): 117 to 394 s each on 16 vCPUs (AMD EPYC, Intel Xeon).", "levels of the glass in our DFT code, once with HSE06 and twice with dielectric-dependent PBE0, 5 runs (130 atoms): 137 to 277 s each on 16 vCPUs (AMD EPYC, Intel Xeon).", "r²SCAN relaxation of the glass in our DFT code, with no result: 255 s on 16 vCPUs (Intel Xeon).", "melt and quench of the insulator on the channel with PET-MAD, 10 runs (259 atoms): 1,031 to 1,644 s each on 16 vCPUs (AMD EPYC, Intel Xeon).", "r²SCAN relaxation of the stack in our DFT code, 10 runs (259 atoms): 80 to 393 s each on 16 vCPUs (AMD EPYC)."]}